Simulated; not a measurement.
{"formula": "K2Si2S5", "space_group": "C2/c", "property": "electric field gradients and quadrupole couplings", "method": {"name": "r²SCAN+rVV10", "program": "dft", "known_error": "In our tests on 74 crystals, 83 quadrupole couplings of various elements lay typically 10% from the measured ones, and within 25% four times in five, though small ones can be far off."}, "notes": ["The gradients are for atoms at rest. Vzz is the tensor's principal value of largest size. A coupling is the size of eQVzz/h, for the isotope's tabulated quadrupole moment Q (Stone, IAEA, INDC(NDS)-0833, 2021). A site's number counts its element's sites in the structure's order.", "The remaining notes are on the crystal's structure and ground state.", "The gap in r²SCAN+rVV10 is typically 20 to 30% too narrow, by our tests."], "caution": "Some of these results are doubtful; see the notes after them.", "structure": {"cell": {"a": 14.807, "b": 14.811, "c": 8.688, "beta": 106.44}, "sites": [["K", "8f", 0.1361, 0.0718, 0.1289], ["K", "8f", 0.1569, 0.3656, 0.3791], ["Si", "8f", 0.0664, 0.2041, 0.6137], ["Si", "8f", 0.1064, 0.3738, 0.9055], ["S", "4e", 0, 0.5424, 0.25], ["S", "4e", 0, 0.8825, 0.25], ["S", "8f", 0.0417, 0.2859, 0.0429], ["S", "8f", 0.1211, 0.1262, 0.4697], ["S", "8f", 0.1725, 0.2883, 0.7656], ["S", "8f", 0.207, 0.4489, 0.0603]], "relaxed_in": "r²SCAN+rVV10", "starting_structure": "a calculated one from the Open Quantum Materials Database"}, "values": {"sites": {"K1": {"Vzz_1e21_V_per_m2": -1.76, "asymmetry": 0.26, "Vzz_axis": "at 25° to its shortest bond (to S)", "isotope": "39K", "quadrupole_coupling_size_MHz": 2.57, "highest_NQR_line_MHz": 1.3}, "K2": {"Vzz_1e21_V_per_m2": -1.04, "asymmetry": 0.84, "Vzz_axis": "at 32° to its shortest bond (to S)", "isotope": "39K", "quadrupole_coupling_size_MHz": 1.51, "highest_NQR_line_MHz": 0.839}, "Si1": {"Vzz_1e21_V_per_m2": -3.04, "asymmetry": 0.22}, "Si2": {"Vzz_1e21_V_per_m2": -3.43, "asymmetry": 0.13}, "S1": {"Vzz_1e21_V_per_m2": -13.8, "asymmetry": 0.62, "isotope": "33S", "quadrupole_coupling_size_MHz": 23.2, "highest_NQR_line_MHz": 12.3}, "S2": {"Vzz_1e21_V_per_m2": -12.7, "asymmetry": 0.55, "isotope": "33S", "quadrupole_coupling_size_MHz": 21.4, "highest_NQR_line_MHz": 11.2}, "S3": {"Vzz_1e21_V_per_m2": -12.0, "asymmetry": 0.67, "isotope": "33S", "quadrupole_coupling_size_MHz": 20.1, "highest_NQR_line_MHz": 10.8}, "S4": {"Vzz_1e21_V_per_m2": 11.1, "asymmetry": 0.2, "isotope": "33S", "quadrupole_coupling_size_MHz": 18.7, "highest_NQR_line_MHz": 9.41}, "S5": {"Vzz_1e21_V_per_m2": -13.2, "asymmetry": 0.59, "isotope": "33S", "quadrupole_coupling_size_MHz": 22.2, "highest_NQR_line_MHz": 11.7}, "S6": {"Vzz_1e21_V_per_m2": 12.3, "asymmetry": 0.11, "isotope": "33S", "quadrupole_coupling_size_MHz": 20.6, "highest_NQR_line_MHz": 10.3}}}, "ground_state": {"method": "r²SCAN+rVV10", "program": "dft", "energy_above_hull_meV_per_atom": 0, "magnetic_order": "none"}, "notes_on_the_results": {"notes": ["Where the asymmetry is near 1, Vzz's sign and axis say little.", "The remaining notes are on the crystal's structure and ground state.", "An estimate puts this formula's other structure higher. It rests on a stored DFT result in the DFT code's r²SCAN, shifted by a fit to the scale of the DFT code's r²SCAN+rVV10. Only the shift depends on a structure that a learned potential relaxed."]}, "run_times": {"this_property": ["r²SCAN+rVV10 single point with electric field gradients (36 atoms, 48 k-points): 26 s on 16 vCPUs (Intel Xeon)."]}}